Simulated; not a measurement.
{"formula": "TaMo5", "space_group": "P4/mmm", "property": "electric field gradients and quadrupole couplings", "method": {"name": "r²SCAN", "program": "dft", "known_error": "In our tests on 74 crystals, 83 quadrupole couplings of various elements lay typically 10% from the measured ones, and within 25% four times in five, though small ones can be far off."}, "notes": ["The gradients are for atoms at rest. Vzz is the tensor's principal value of largest size. A coupling is the size of eQVzz/h, for the isotope's tabulated quadrupole moment Q (Stone, IAEA, INDC(NDS)-0833, 2021). A site's number counts its element's sites in the structure's order.", "Spin–orbit coupling is left out, which can move the gradients at and beside Ta. In our tests it moved some heavy elements' by next to nothing, and Bi's in Bi₂Se₃ by over half."], "caution": "Some of these results are doubtful; see the notes after them.", "structure": {"cell": {"a": 3.171, "c": 9.537}, "sites": [["Ta", "1a", 0, 0, 0], ["Mo", "1d", 0.5, 0.5, 0.5], ["Mo", "2g", 0, 0, 0.3348], ["Mo", "2h", 0.5, 0.5, 0.1722]], "relaxed_in": "r²SCAN", "starting_structure": "a calculated one from the Alexandria database"}, "values": {"sites": {"Ta": {"Vzz_1e21_V_per_m2": 3.61, "asymmetry": 0.0, "isotope": "181Ta", "quadrupole_coupling_size_MHz": 277, "highest_NQR_line_MHz": 59.3}, "Mo1": {"Vzz_1e21_V_per_m2": -1.34, "asymmetry": 0.0, "Vzz_axis": "along c", "isotope": "95Mo", "quadrupole_coupling_size_MHz": 0.711, "highest_NQR_line_MHz": 0.213}, "Mo2": {"Vzz_1e21_V_per_m2": -0.88, "asymmetry": 0.0, "Vzz_axis": "along c", "isotope": "95Mo", "quadrupole_coupling_size_MHz": 0.466, "highest_NQR_line_MHz": 0.14}, "Mo3": {"Vzz_1e21_V_per_m2": 0.89, "asymmetry": 0.0, "Vzz_axis": "along c", "isotope": "95Mo", "quadrupole_coupling_size_MHz": 0.471, "highest_NQR_line_MHz": 0.141}}}, "ground_state": {"method": "r²SCAN", "program": "dft", "energy_above_hull_meV_per_atom": 4, "magnetic_order": "none"}, "notes_on_the_results": {"notes": ["By Löwdin's projections, Mo1's d orbitals hold 5.22 electrons, and dxy + dx²−y² − (dxz + dyz)/2 − dz² is −0.01, with z along the axis of Vzz; Mo2's d orbitals hold 5.22 electrons, and dxy + dx²−y² − (dxz + dyz)/2 − dz² is 0.00, with z along the axis of Vzz; Mo3's d orbitals hold 5.32 electrons, and dxy + dx²−y² − (dxz + dyz)/2 − dz² is 0.00, with z along the axis of Vzz. These counts move charge from anions to cations, so they compare only between sites with like neighbours, and to about 0.03 electron. A positive imbalance makes Vzz more positive, but uneven p orbitals, which aren't counted, often outweigh it.", "At Ta, a coarser mesh of k-points may change the gradient by up to a quarter, or by 0.04 × 10²¹ V/m² where it is small."]}, "run_times": {"this_property": ["r²SCAN single point with electric field gradients (6 atoms, 3,888 k-points): 12 s on 16 vCPUs (Intel Xeon).", "r²SCAN single point with electric field gradients (6 atoms, 1,960 k-points): 12 s on 4 vCPUs (Intel Xeon).", "r²SCAN single point (6 atoms, 968 k-points): 20 s on 4 vCPUs (Intel Xeon).", "Together these used 5.3 vCPU-minutes."]}}